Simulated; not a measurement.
{"formula": "Li2CeNiO4", "space_group": "I-4m2", "property": "relaxed structure and formation energy", "method": {"name": "r²SCAN+U (U = 1 eV on Ce and 2.4 eV on Ni)", "program": "dft", "known_error": "On oxides and halides of Ce and uranium in our tests, it missed measured formation enthalpies by 0.04 eV per atom on average."}, "notes": ["A learned potential took the relaxation's first steps, and DFT finished it. No distortion of lower symmetry was looked for, except any that an order of spins or orbitals brings, so the crystal may be unstable against one.", "The hull is built from a list of measured and predicted phases of these elements, in the same method. Most of those were relaxed by a learned potential and then loosely by DFT, which in a few left the potential's cell as it was.", "The energies of the metals with a U, and of O₂, F₂ and Cl₂, each have a shift that is fitted to measured formation enthalpies.", "A label such as Li1 counts that element's sites, in the structure's order.", "The formation energy is relative to bcc Li, Ce's fitted energy, Ni's fitted energy and O₂'s fitted energy.", "Our list of phases has no other structure of this formula, so none was compared.", "Its gap is called direct or indirect in the zone of the magnetic cell, which is twice as large as the crystal's primitive cell and folds its bands.", "In our tests on oxides of divalent Mn or Ni, the gap in r²SCAN with a U was mostly too narrow, by up to 1.8 eV.", "r²SCAN+U can choose the wrong magnetic order, or give one to a crystal that really has none."], "structure": {"cell": {"a": 4.462, "c": 8.691}, "sites": [["Li", "2a", 0, 0, 0], ["Li", "2c", 0, 0.5, 0.25], ["Ce", "2b", 0, 0, 0.5], ["Ni", "2d", 0, 0.5, 0.75], ["O", "4e", 0, 0, 0.2465], ["O", "4f", 0, 0.5, 0.5136]], "relaxed_in": "r²SCAN+U (U = 1 eV on Ce and 2.4 eV on Ni)", "before_relaxation": {"source": "a calculated one from the Alexandria database", "space_group": "I-4m2", "cell": {"a": 4.491, "c": 8.774}, "sites": [["Li", "2a", 0, 0, 0], ["Li", "2c", 0, 0.5, 0.25], ["Ce", "2b", 0, 0, 0.5], ["Ni", "2d", 0, 0.5, 0.75], ["O", "4e", 0, 0, 0.2487], ["O", "4f", 0, 0.5, 0.5136]]}}, "values": {"formation_energy_eV_per_atom": -2.408, "energy_above_hull_meV_per_atom": 75, "band_gap_eV": 2.46, "gap_is_direct": false, "least_direct_gap_eV": 2.48, "density_g_per_cm3": 5.31, "volume_Å3_per_atom": 10.82, "magnetic_order": "antiferromagnetic", "kind_of_order_is_decided_in_this_method": true, "net_moment_μB_per_formula_unit": 0.0, "dimensions_of_bonding": 3, "is_polar": false, "nearest_neighbours_Å": {"Ni–O": 2.05, "Li–O": 2.14, "Ce–O": 2.2}, "neighbours": {"Li1": "6 O (2 at 2.14 and 4 at 2.23 Å) [LiO₆ octahedron, angles 87 to 93°]", "Li2": "6 O (4 at 2.23 and 2 at 2.29 Å) [LiO₆ octahedron]", "Ce": "6 O (2 at 2.20 and 4 at 2.23 Å) [CeO₆ octahedron, angles 87 to 93°]", "Ni": "6 O (2 at 2.05 and 4 at 2.23 Å) [NiO₆ octahedron]", "O1": "3 Li (1 at 2.14 and 2 at 2.23 Å), 1 Ce at 2.20 Å and 2 Ni at 2.23 Å", "O2": "1 Ni at 2.05 Å, 3 Li (2 at 2.23 and 1 at 2.29 Å) and 2 Ce at 2.23 Å"}, "shortest_distances_of_other_pairs_Å": {"Li–Li": 3.11, "Li–Ce": 3.11, "Li–Ni": 3.11, "Ce–Ni": 3.11}, "lowest_mixture_of_other_formulas": [{"formula": "Li2NiO2", "space_group": "P-3m1", "share_of_atoms": 0.625, "formation_energy_eV_per_atom": -1.713, "structure_is_from": "the Materials Project"}, {"formula": "CeO2", "space_group": "Fm-3m", "share_of_atoms": 0.375, "formation_energy_eV_per_atom": -3.768, "structure_is_from": "the Materials Project"}], "energy_above_that_mixture_meV_per_atom": 75}, "notes_on_the_results": {"notes": ["Through its 6 O, Li1 shares edges with 4 Li, 4 Ce and 4 Ni, and corners with 4 Li (Li–O–Li 174°) and 2 Ce. Through its 6 O, Li2 shares edges with 4 Li, 4 Ce and 4 Ni, and corners with 4 Li (Li–O–Li 178°) and 2 Ni. Through its 6 O, Ce shares edges with 8 Li and 4 Ni, and corners with 2 Li and 4 Ce (Ce–O–Ce 174°). Through its 6 O, Ni shares edges with 8 Li and 4 Ce, and corners with 2 Li and 4 Ni (Ni–O–Ni 178°).", "The Li₂NiO₂ in the mixture lies 56 meV per atom below a measured form, which is in space group Immm (COD 1538527).", "Occupations of the f and d shells' natural orbitals, out of 1 for each spin, with U = 1 eV on Ce and 2.4 eV on Ni: Ce, 0.14, 0.10 × 2, 0.04 × 2, 0.03, 0.00 in both spins; Ni, majority 1.00, 0.99 × 4 and minority 1.00, 0.99 × 2, 0.18, 0.15."]}, "run_times": {"relaxation_and_ground_state": ["The learned potential PET-OMat, first guess at the structure, which DFT may not use (8 atoms): 13 s on 4 vCPUs (Intel Xeon).", "r²SCAN+U single point, 8 runs: from 16 s (8 atoms, 5×5×5 k-mesh, light settings) to 96 s (8 atoms, 432 k-points, spin-polarised) on 4 vCPUs (Intel Xeon), summing to 6.2 min.", "r²SCAN+U single point (16 atoms, 216 k-points, spin-polarised): 33 s on 16 vCPUs (Intel Xeon).", "r²SCAN+U relaxation (8 atoms, 5×5×5 k-mesh, spin-polarised, 6 steps): 96 s on 4 vCPUs (Intel Xeon).", "r²SCAN+U single point with band energies, 3 runs (16 atoms, 216 k-points, spin-polarised): from 35 s (bands at 7 k-points) to 52 s (bands at 78 k-points) on 16 vCPUs (Intel Xeon), summing to 2.1 min.", "Together these used 74 vCPU-minutes."]}}